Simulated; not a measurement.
{"formula": "Sr2Ag3Al5", "space_group": "Ibam", "property": "optical response and colour of a metal", "method": {"name": "r²SCAN", "program": "dft", "known_error": "In our tests on 21 metals, its reflectance near 633 nm missed the measured one by 4 percentage points in the median, but by 19 to 28 in copper, TiN and AuAl₂, and in an earlier test by 38 in VN."}, "notes": ["The spectrum is that of independent particles, without local fields or spin–orbit coupling. The free electrons' damping isn't calculated, but taken as 0.1 eV. The transitions between bands are smeared by 0.1 eV, and their lifetimes, which would smooth peaks and dips, are left out.", "A reflectance is a flat surface's at normal incidence, and the colour is that of its mirror reflection in daylight. They and ε are means over polarisations. The film is free-standing and has that mean ε, and the sunlight is AM1.5G. The sphere is far smaller than the wavelength, and a value for a range is a mean over photon energy. The dip is the lowest clear local minimum from 390 to 750 nm, and its place is only rough.", "r²SCAN puts the filled d bands of Ag too high, so any transitions from them begin too low, in a true metal by some tenths of an eV.", "The lowest plasmon is taken as the first energy at which ε₁ rises through zero with an ε₂ under 2, or under 5 if that zero is sharp. The strongest peak of energy loss can lie far higher. Over 8 eV ε₁ often grazes zero, so the plasmon can be many eV wide, and another zero could have counted. Its energy hasn't been tested against measurement."], "values": {"unscreened_plasma_energy_of_free_electrons_eV": 4.29, "polarisation_of_plasmon_and_onset": "none, as they are those of the mean ε", "lowest_plasmon_eV": 11.9, "interband_onset_eV": null, "reflectance_percent": {"450 nm": 46, "550 nm": 61, "633 nm": 63, "650 nm": 63}, "permittivity_at_633_nm": {"ε1": -8.5, "ε2": 14}, "dip_in_reflectance": {"wavelength_nm": 420, "reflectance_percent": 44}, "interband_ε2": {"0.5 eV": 96, "0.75 eV": 43, "1 eV": 26, "1.25 eV": 19, "1.5 eV": 19, "2 eV": 14, "3 eV": 11, "5 eV": 3.9}, "plasmonic_quality_−ε1/ε2_at_633_nm": 0.6, "colour_CIELAB": {"L*": 81, "a*": -1, "b*": 13, "C*": 13}, "sunlight_absorbed_by_an_opaque_piece_percent": 33, "daylight_through_a_10_nm_film_percent": 35, "width_of_hyperbolic_range_eV": 0.0, "absorption_of_a_small_sphere_in_water_um2_per_um3": {"400 to 700 nm": 23, "700 to 1350 nm": 5.3}, "mean_interband_ε2_from_800_to_2500_nm": 34}, "structure": {"cell": {"a": 11.252, "b": 12.477, "c": 6.248}, "sites": [["Sr", "8j", 0.2463, 0.1269, 0], ["Ag", "4a", 0, 0, 0.25], ["Ag", "8j", 0.1378, 0.3791, 0], ["Al", "4b", 0.5, 0, 0.25], ["Al", "8g", 0, 0.2591, 0.25], ["Al", "8j", 0.127, 0.8729, 0]], "relaxed_in": "r²SCAN", "starting_structure": "a calculated one from the Alexandria database"}, "ground_state": {"method": "r²SCAN", "program": "dft", "energy_above_hull_meV_per_atom": 24, "magnetic_order": "none"}, "notes_on_the_results": {"notes": ["The free electrons' plasma energy is 4.29 eV (4.2 along a, 4.3 along b and 4.4 along c). With the transitions between bands, the lowest plasmon lies at 11.90 eV, where the mean ε₁ rises through zero and ε₂, with the free electrons' part, is 0.68.", "Up to 8 eV, the mean ε₂ of the transitions between bands has a local peak of 12 at 3.2 eV. It is already over 1 at 0.3 eV, the lowest energy that is looked at, so no onset is given. A clear window, in which it stays under 1 just above the plasmon, is looked for only where the plasmon lies under 5 eV.", "At 633 nm, depending on the polarisation, it reflects 60% along a, 64% along b and 64% along c, a contrast of 4 points.", "The absorption of a small sphere of it in water has no strong, clear peak between 0.5 and 5 eV, but rises to 137 μm² per μm³ by 5 eV. The sphere's plasmon needs ε₁ near −3.5 and a small ε₂.", "From 2.55 eV to 3.31 eV, ε₁ is negative for one polarisation and positive for another. But to count as hyperbolic it has to be larger in size than ε₂ in both, and no such range is 0.05 eV wide. Within that stretch it comes nearest at 3.00 eV, where ε is 2.1 + 9.7i along a, −2.3 + 11i along b and −2.2 + 12i along c."]}, "run_times": {"this_property": ["r²SCAN single point with independent-particle optics (20 atoms, 144 k-points, 239 bands, k·p interpolation between the k-points): 95 s on 16 vCPUs (AMD EPYC)."]}}